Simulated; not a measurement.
{"formula": "LiFePO4", "space_group": "Pnma", "property": "magnetic ground state among collinear orders", "method": {"name": "r²SCAN+U (U = 2.5 eV on Fe)", "program": "dft", "known_error": "On oxides and halides with a U in our tests, it told rightly whether a magnet has a net moment or is an antiferromagnet in 158 of 184, missed measured ordered moments by 0.3 μB on average, and gave an order to 10 of 11 that really have none. Its competing phases and elements may have used any of our builds. Put on one zero, their energies agreed within 0.13 meV per atom in nine of ten, but about one magnetic run in fifty ended in another state."}, "notes": ["The moments are spins alone, and a site's is that within a sphere whose radius is about 0.4 of its atom's shortest bond.", "In our tests on oxides, the gap in r²SCAN with a U missed measured ones by 0.5 eV on average, and was about as often too wide as too narrow."], "caution": "Some of these results are doubtful; see the notes after them.", "values": {"magnetic_order": "antiferromagnetic", "kind_of_order_is_decided_in_this_method": true, "net_moment_μB_per_formula_unit": 0.0, "site_moments_μB": {"Fe": [3.49, -3.49]}, "list_of_orders": [{"order": "the ground state's order (spins opposed in all of the Fe–Fe pairs at 3.09 Å, none at 4.75 Å and none at 5.60 Å)", "energy_meV_per_magnetic_atom": -3.1}, {"order": "spins opposed in all of the Fe–Fe pairs at 3.09 Å, none at 4.75 Å and half at 5.60 Å", "energy_meV_per_magnetic_atom": -3.0}, {"order": "spins opposed in all of the Fe–Fe pairs at 3.09 Å, none at 4.75 Å and all at 5.60 Å", "energy_meV_per_magnetic_atom": -3.0}, {"order": "spins opposed in all of the Fe–Fe pairs at 3.09 Å, all at 4.75 Å and half at 5.60 Å", "energy_meV_per_magnetic_atom": -2.2}, {"order": "parallel spins", "energy_meV_per_magnetic_atom": 0}]}, "measured": ["Measured: saturation moment per atom 0.6286 μB (orthorhombic olivine, single crystal, in a saturating field, 5 K, pulsed-field magnetization)."], "structure": {"cell": {"a": 10.16, "b": 6.158, "c": 4.757}, "sites": [["Li", "4c", 0.2127, 0.25, 0.493], ["Fe", "4a", 0, 0, 0], ["P", "4c", 0.4021, 0.25, 0.9228], ["O", "4c", 0.0449, 0.25, 0.71], ["O", "4c", 0.4111, 0.25, 0.2483], ["O", "8d", 0.1625, 0.5447, 0.3045]], "relaxed_in": "r²SCAN+U (U = 2.5 eV on Fe)", "starting_structure": "a calculated one from the Materials Project"}, "ground_state": {"method": "r²SCAN+U", "program": "dft", "energy_above_hull_meV_per_atom": 65}, "notes_on_the_results": {"notes": ["By their coarse meshes of k-points, the list's energies can be several meV off.", "The crystal lies 65 meV per atom above another structure of this formula, a measured one (COD 4001845) in space group Pnma too but with its atoms arranged differently.", "Spins are opposed in all of the Fe–Fe pairs at 3.08 Å. The spins form alternating (010) layers, 3.1 Å apart.", "This is the lowest state found from 16 collinear starts. The list's distances and energies, per Fe, are from rougher runs with fewer k-points, on the structure relaxed from parallel spins. With the two compared states relaxed and with the full k-points, this state lies 3.3 meV per Fe below parallel spins. In rougher runs, whose k-points may differ, another magnetic order lies only 1.6 meV per Fe above the one that is given, and has a gap in r²SCAN+U that is about 0.5 eV narrower. The list leaves out further states, from −2.1 up.", "The electrons with a U may settle in several states, and this is the lowest that a search found in this cell."]}}